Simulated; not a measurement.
{"step": "MoCl5* + Al* → MoCl4* + AlCl*", "face": "Mo(321)", "about": "Part of a network of reactions for the thermal atomic layer deposition of Mo on itself. The slab was cut from the crystal at rev-vdW-DF2's lattice (a = 3.149 Å), and is 8.2 Å thick, with its lowest 45% of atoms held. It has narrow (110) terraces, between close-packed steps. In rev-vdW-DF2's tests of this slab with Cl, CO and an adatom, a finer k-mesh than the energies' moved an energy of adsorption by up to 0.02 eV (0.9%), a wider cell (where the site was the same) by 0.010 eV (0.5%), and more held layers by 0.007 eV (0.4%), where the percentages are of those energies' mean size.", "method": "Plane-wave PAW DFT in our DFT code. rev-vdW-DF2 made the structures and vibrations, from starts that learned potentials proposed, and r²SCAN+rVV10, optB88-vdW and RPBE are single points on those structures. optB88-vdW is close kin to rev-vdW-DF2, so their agreement shows little, and RPBE has no dispersion, so it binds large fragments too weakly. A star marks what is adsorbed. Each fragment is alone in its cell on a clean face, where a film that grows is crowded and rough. Energies are electronic, with no zero-point energy unless they say so. The slab is Mo66, with its lowest 30 atoms held, in a cell of 1.11 nm² by 25 Å, with a dipole correction. Its k-mesh is 2×2 shifted for structures and 3×3 for energies, which are extrapolated from a Gaussian smearing of 0.2 eV. Each energy had a search for lower electronic states. rev-vdW-DF2's also tested for a magnet, and the other methods have spin only where it found one. Wavenumbers are with the slab held still, so by the reduced mass the stretch of a bond to one of its atoms is too low, by up to about half where that atom is much the lighter. Reactants and products are each at their lowest found, and apart, from runs that aren't among those timed here. For a metal complex that any cycle doses, a whole silane, H2, O2, O3 and N2O, that is only among the forms in which it lands from the gas. Atoms count as bonded within 1.22 times the sum of their covalent radii plus 0.1 Å, and hollows of different stacking aren't told apart.", "search": "The learned potential PET-MAD began 36 scans and 80 guesses with the bonds half made, and refined the lowest, which it also tried at 24 other places. Another learned potential climbed from 32 copies of the lowest tops. A second search began from a low pose of MoCl5* that DFT had relaxed. DFT tried 3 of the lowest paths, and a lower one may exist. Moves between sites and conformers are taken to be faster than the step. One calculator jumped between all these structures, which is the likely cause of any warning on its trajectory's energy.", "known_errors": ["Against 15 barriers of small molecules on Ru, Rh, Ir and NiAl, derived from measurements (three are those of functionals that match molecular beams, one of them RPBE), the mean absolute error was 0.41 eV (46% of the mean size) in rev-vdW-DF2, 0.50 (55%) in r²SCAN+rVV10, 0.35 (39%) in optB88-vdW and 0.16 (18%) in RPBE. On average rev-vdW-DF2 put the 7 from the gas 0.56 eV (77%) too low, the 5 splittings on the surface 0.29 eV (31%) too low and the 3 recombinations 0.28 eV (22%) too high. In rev-vdW-DF2, 29 differences between them of over 0.2 eV (0.87 on average) were 58% off, and 86% had the right sign. So rev-vdW-DF2 missed our pass mark (0.2 eV and 25%, with differences under 50% off and 85% right in sign). RPBE met it. Trends between faces are barely tested. No measured case had a halogen, a precursor or a large ligand, or was on Mo or a silicide.", "In all 26 whole reactions that were checked against tabulated enthalpies (of metal halides, carbonyls and RuO₄), all four methods put the way from the gaseous precursor to the film too far uphill, by a mean 1.6 to 1.9 eV a molecule (47% to 57% of the mean size). Their spread doesn't show this error, and how it's shared among the steps is unknown.", "A random 162 steps were searched again on PET-MAD alone, about three times as hard and from another seed. In rev-vdW-DF2 its top was over 0.1 eV lower (about 14% of a typical barrier) in 24, and that much higher in 11. Only 10 of the lower ones were converged saddles that lead to the products, and those were at most 0.5 eV lower.", "As a test of the program alone, VASP made r²SCAN+rVV10 single points on the same structures for 1099 steps of smaller fragments without spin. Its barriers differed from our DFT code's by a mean 0.004 eV (0.6% of their mean size), and by at most 0.03."], "outcome": "The top is a saddle that was converged on DFT's forces, with a negative curvature along its mode. DFT relaxations from its two sides gave the structures before and after it. Those could stop at 0.05 eV/Å, so either may be a shelf and no true minimum.", "top_above_the_reactants_eV": {"rev-vdW-DF2": 0.84, "r²SCAN+rVV10": 0.96, "optB88-vdW": 0.77, "RPBE": 0.64, "range": "0.32 eV, 40% of their mean size (0.19 eV without RPBE)"}, "reaction_energy_eV": {"rev-vdW-DF2": -0.69, "r²SCAN+rVV10": -0.77, "optB88-vdW": -0.76, "RPBE": -0.78, "range": "0.09 eV, 12% of their mean size (0.08 eV without RPBE)", "signs": "agree"}, "rates": {"about": "By transition-state theory, at kT/h over the highest in free energy of the top and the two sides, with no tunnelling, diffusion or count of equivalent paths. Where two fragments meet, a constant is per site, and is to be multiplied by both coverages. The adsorbate's atoms vibrate harmonically on a rigid slab, with imaginary modes and those under 50 cm⁻¹ raised to that, which understates the entropy of what is loosely bound.", "°C": [200, 300, 400], "forward": {"rev-vdW-DF2_zero_point_change_to_the_top_eV": -0.01, "rev-vdW-DF2_prefactor_over_the_top_at_300_°C_per_s": "4.2e+12", "log10_rate_constant_per_s": {"rev-vdW-DF2": [3.8, 5.4, 6.4], "r²SCAN+rVV10": [2.5, 4.3, 5.6], "optB88-vdW": [4.5, 5.9, 6.9], "RPBE": [5.9, 7.1, 8.0], "range": [3.4, 2.8, 2.4], "range_without_RPBE": [2.0, 1.6, 1.3]}}, "backward": {"rev-vdW-DF2_zero_point_change_to_the_top_eV": 0.01, "rev-vdW-DF2_prefactor_over_the_top_at_300_°C_per_s": "1.2e+12", "log10_rate_constant_per_s": {"rev-vdW-DF2": [-4.3, -1.4, 0.6], "r²SCAN+rVV10": [-6.4, -3.2, -0.9], "optB88-vdW": [-4.3, -1.5, 0.6], "RPBE": [-3.1, -0.5, 1.4], "range": [3.3, 2.7, 2.3], "range_without_RPBE": [2.1, 1.8, 1.5]}}}, "in_rev-vdW-DF2": {"apart": {"MoCl5*": "Mo to 4 Mo; Cl to 2 Mo (×4)", "Al*": "Al to 6 Mo", "AlCl*": "Al to 6 Mo; Cl to 2 Mo", "MoCl4*": "Mo to 4 Mo; Cl to 2 Mo (×3); Cl to 1 Mo"}, "along_the_path": {"before": {"eV_against_the_top_on_the_structures_mesh": -0.15, "parting_Mo1–Cl6_Å": 2.52, "forming_Cl6–Al7_Å": 3.44, "bonded": "Mo to 4 Mo; Cl to 1 Mo (×2); Cl to 2 Mo (×2); Al to 6 Mo"}, "top": {"eV_against_the_top_on_the_structures_mesh": 0.0, "parting_Mo1–Cl6_Å": 2.89, "forming_Cl6–Al7_Å": 2.5, "bonded": "Mo to 4 Mo; Cl to 1 Mo (×2); Cl to 2 Mo (×2); Al to 6 Mo"}, "after": {"eV_against_the_top_on_the_structures_mesh": -0.34, "parting_Mo1–Cl6_Å": 4.29, "forming_Cl6–Al7_Å": 2.23, "bonded": "Mo to 3 Mo; Cl to 1 Mo (×2); Cl to 2 Mo; Cl to 3 Mo; Al to 6 Mo"}}, "at_the_top": {"bonds_to_the_slab_Å": {"Mo1–Mo(s)": [2.49, 2.66, 3.27, 3.34], "Cl3–Mo(s)": [2.46], "Cl4–Mo(s)": [2.52, 2.55], "Cl5–Mo(s)": [2.54, 2.6], "Cl6–Mo(s)": [2.49], "Al7–Mo(s)": [2.61, 2.63, 2.79, 2.92, 3.01, 3.06]}, "own_bonds_Å": {"Mo1–Cl2": 2.37, "Mo1–Cl3": 2.42, "Mo1–Cl4": 2.56, "Mo1–Cl5": 2.51, "Mo1–Cl6": 2.89, "Cl6–Al7": 2.5}, "bader_charge_e": -1.1, "bader_charges_e": {"Mo1": 1.03, "Cl2": -0.55, "Cl3": -0.54, "Cl4": -0.56, "Cl5": -0.57, "Cl6": -0.68, "Al7": 0.78}, "work_function_eV": {"clean": 4.45, "with_it": 5.33}, "d_band_centre_of_the_bonded_atoms_when_clean_eV": -0.2, "largest_move_of_a_slab_atom_Å": 0.28, "wavenumbers_cm-1": "70i 44 55 77 91 96 112 127 139 158 159 198 208 214 225 241 243 253 274 300 333", "structure_Å": "Mo1 0.00 0.00 1.75; Cl2 0.02 -0.50 4.06; Cl3 -2.42 0.06 1.73; Cl4 -0.08 2.52 2.20; Cl5 0.22 -2.47 1.33; Cl6 2.79 0.33 2.42; Al7 3.85 1.94 0.82; Mo(s) -0.15 -1.00 -0.71; Mo(s) -2.13 0.83 -0.60; Mo(s) 2.85 -0.56 0.09; Mo(s) 0.92 1.57 0.05; Mo(s) -1.17 3.31 0.08; Mo(s) 1.79 -2.94 -0.69; Mo(s) 2.84 2.15 -1.58; Mo(s) 4.82 0.27 -1.37; Mo(s) 3.75 4.54 -0.68; Mo(s) 5.83 2.71 -0.73"}}, "run_times": ["a search for a fragment's poses with the learned potential PET-MAD (72 atoms): 1,555 s on 16 vCPUs (AMD EPYC).", "a search for a step's saddles with the learned potential PET-MAD, 2 runs (73 atoms): 1,317 to 1,952 s each on 16 vCPUs (AMD EPYC, Intel Xeon).", "rev-vdW-DF2 search for a saddle and its ends in our DFT code, with the learned potential PET-MAD choosing the steps, 3 runs (73 atoms): 941 to 3,025 s each on 16 vCPUs (AMD EPYC, Intel Xeon).", "rev-vdW-DF2 relaxation of a slab in our DFT code (66 atoms): 29 s on 16 vCPUs (AMD EPYC).", "rev-vdW-DF2 single point on a slab in our DFT code, with a search for lower electronic states, 3 runs (66 to 73 atoms): 16 to 1,051 s each on 16 vCPUs (AMD EPYC, Intel Xeon).", "r²SCAN+rVV10 single point on a slab in our DFT code, with a search for lower electronic states, 2 runs (66 to 73 atoms): 117 to 177 s each on 16 vCPUs (AMD EPYC).", "optB88-vdW single point on a slab in our DFT code, with a search for lower electronic states, 2 runs (66 to 73 atoms): 36 to 91 s each on 16 vCPUs (AMD EPYC).", "RPBE single point on a slab in our DFT code, with a search for lower electronic states, 2 runs (66 to 73 atoms): 34 to 53 s each on 16 vCPUs (AMD EPYC, Intel Xeon).", "searches for saddles and their ends with a learned potential, and not DFT (73 atoms): 28 s on one shared H100.", "rev-vdW-DF2 relaxation of a held top in our DFT code, with the learned potential PET-MAD choosing the steps (73 atoms): 134 s on 16 vCPUs (Intel Xeon).", "rev-vdW-DF2 force constants of an adsorbate by finite differences in our DFT code, 2 runs (73 atoms): 314 to 332 s each on 16 vCPUs (AMD EPYC)."]}